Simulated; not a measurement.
{"formula": "Na4SrHg3F12", "space_group": "Im-3", "property": "spin–orbit splittings at the band edges", "method": {"name": "r²SCAN with spin–orbit coupling", "program": "dft", "known_error": "In our tests on 11 semiconductors with no atom heavier than tellurium, r²SCAN's split-off energies were typically 5% under the measured ones (in Carrier and Wei, arXiv:cond-mat/0403409), while its gaps are usually too narrow, and its spin splittings have had only one test against measurement (Sakano et al., arXiv:1205.3005)."}, "notes": ["The bands, and so the gap, were made self-consistent with spin–orbit coupling, with no atom moved.", "The crystal has an inversion, which with time reversal keeps every level twofold, so no band's spins are split.", "The remaining notes are on the crystal's structure and ground state.", "The gap of a halide in r²SCAN is typically 25 to 35% too narrow, by our tests."], "structure": {"cell": {"a": 8.262}, "sites": [["Na", "8c", 0.25, 0.25, 0.25], ["Sr", "2a", 0, 0, 0], ["Hg", "6b", 0, 0.5, 0.5], ["F", "24g", 0, 0.1683, 0.2924]], "relaxed_in": "r²SCAN", "starting_structure": "a calculated one from the Alexandria database"}, "values": {"r²SCAN_gap_without_the_coupling_eV": 2.66, "r²SCAN_gap_with_the_coupling_eV": 2.57, "valence_top_at": "H", "conduction_bottom_at": "Γ", "valence_split_off_energy_eV": 0.026, "valence_spin_splitting_meV": 0, "valence_spin_splitting_coefficient_α_eV_Å": 0, "conduction_spin_splitting_meV": 0, "conduction_spin_splitting_coefficient_α_eV_Å": 0}, "ground_state": {"method": "r²SCAN", "program": "dft", "energy_above_hull_meV_per_atom": 48, "magnetic_order": "none"}, "notes_on_the_results": {"notes": ["Without the coupling, the valence edge at H is a threefold level. With it, the edge there is fourfold, counting spins, and a twofold level lies 26 meV lower, which is the split-off energy.", "Without the coupling, the conduction edge isn't a threefold level that lies clear of the other bands, so it gets no split-off energy."]}, "run_times": {"this_property": ["r²SCAN+SOC single point with band energies (20 atoms, 32 k-points, with a search for the band edges over many further k-points): 42 s on 16 vCPUs (AMD EPYC)."]}}